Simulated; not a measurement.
{"formula": "VBr2", "space_group": "R-3m", "property": "relaxed structure and formation energy", "method": {"name": "r²SCAN+U+rVV10 (U = 1 eV on V)", "program": "dft", "known_error": "On oxides and halides with a U in our tests, it missed measured formation enthalpies by 0.03 eV per atom and volumes by 2% on average. Its competing phases and elements may have used any of our builds. Put on one zero, their energies agreed within 0.13 meV per atom in nine of ten, but about one magnetic run in fifty ended in another state."}, "notes": ["A learned potential took the relaxation's first steps, and DFT finished it. No distortion of lower symmetry was looked for, except any that an order of spins or orbitals brings, so the crystal may be unstable against one.", "The hull is built from a list of measured and predicted phases of these elements, in the same method. Most of those were relaxed by a learned potential and then loosely by DFT, which in a few left the potential's cell as it was.", "The energies of the metals with a U, and of O₂, F₂ and Cl₂, each have a shift that is fitted to measured formation enthalpies.", "The formation energy is relative to V's fitted energy and solid Br₂.", "A non-collinear magnetic order, of which none was calculated, may be lower.", "Its gap is called direct or indirect in the zone of the magnetic cell, which is 4 times as large as the crystal's primitive cell and folds its bands.", "In our tests on five chlorides and bromides, the gap in r²SCAN with a U was up to 1.5 eV too narrow.", "r²SCAN+U+rVV10 can choose the wrong magnetic order, or give one to a crystal that really has none."], "caution": "Some of these results are doubtful; see the notes after them.", "values": {"formation_energy_eV_per_atom": -1.209, "energy_above_hull_meV_per_atom": 0, "band_gap_eV": 3.0, "gap_is_direct": true, "least_direct_gap_eV": 3.0, "density_g_per_cm3": 4.54, "volume_Å3_per_atom": 25.68, "magnetic_order": "antiferromagnetic", "kind_of_order_is_decided_in_this_method": true, "net_moment_μB_per_formula_unit": 0.0, "dimensions_of_bonding": 2, "is_polar": false, "nearest_neighbours_Å": {"V–Br": 2.65}, "neighbours": {"V": "6 Br at 2.65 Å [VBr₆ octahedron]", "Br": "3 V at 2.65 Å"}, "shortest_distances_of_other_pairs_Å": {"V–V": 3.77}, "lowest_mixture_of_other_formulas": [{"formula": "V3Br8", "space_group": "R-3m", "share_of_atoms": 0.917, "formation_energy_eV_per_atom": -1.079, "structure_is_by_analogy": true}, {"formula": "V", "share_of_atoms": 0.083}], "energy_above_that_mixture_meV_per_atom": -220}, "measured": ["Measured on VBr2 (hexagonal, P-3m1): density 4.58 g/cm³.", "Measured on VBr2 (CdI2 type, P-3m1): density 4.52 g/cm³ (293 K, pyknometry).", "Measured on VBr2 (P-3m1): density 4.58 g/cm³ (298 K).", "Measured on VBr2 (P-3m1): formation enthalpy -1.26 eV/atom (298 K).", "Measured on VBr2 (P-3m1): formation enthalpy -365.3 kJ/mol (298 K).", "Measured on VBr2 (hexagonal, P-3m1): formation enthalpy -364.4 kJ/mol, or -1.259 eV/atom (298 K)."], "structure": {"cell": {"a": 3.772, "c": 18.752}, "sites": [["V", "3a", 0, 0, 0], ["Br", "6c", 0, 0, 0.2531]], "relaxed_in": "r²SCAN+U+rVV10 (U = 1 eV on V)", "before_relaxation": {"source": "a guess, made by putting other elements into another crystal's structure, and relaxing or resizing it with learned potentials", "space_group": "R-3m", "cell": {"a": 3.821, "c": 19.791}, "sites": [["V", "3a", 0, 0, 0], ["Br", "6c", 0, 0, 0.2592]]}}, "notes_on_the_results": {"notes": ["Through its 6 Br, V shares edges with 6 V.", "The strongest bonds, judged by their lengths, form layers, and the shortest contact between those is Br–Br at 3.91 Å.", "Another structure of this formula, one from the Materials Project in space group P-3m1, is level with the crystal, and has nearly the same volume.", "The lowest calculated mixture of competing phases rests on the fitted energy of V, with which that metal's compounds are usually off by 0.1 eV for each of its atoms, and seldom by over 0.3. Alloys and other metal-rich compounds of V are left out in r²SCAN+U+rVV10, and one of them might lower the mixture.", "In its magnetic order, a distortion strains the crystal by up to 0.4% and shifts atoms by up to 0.03 Å, which is averaged out in the structure that is given.", "Occupations of the d shells' natural orbitals, out of 1 for each spin, with U = 1 eV on V: V, majority 0.99 × 3, 0.17 × 2 and minority 0.13 × 2, 0.03 × 3."]}, "run_times": {"relaxation_and_ground_state": ["The learned potential PET-OMat, first guess at the structure, which DFT may not use (3 atoms): 15 s on 4 vCPUs (Intel Xeon).", "r²SCAN+U+rVV10 single point, 12 runs: from 4 s (6 atoms, 49 k-points, spin-polarised, light settings) to 17 s (12 atoms, 32 k-points, spin-polarised, light settings) on 4 vCPUs (Intel Xeon), summing to 1.7 min.", "r²SCAN+U+rVV10 single point, 2 runs (12 atoms, 64 k-points, spin-polarised, light settings): 6 to 11 s each on 16 vCPUs (Intel Xeon).", "r²SCAN+U+rVV10 relaxation, 4 runs (3 atoms, spin-polarised): from 7 s (108 k-points, 2 steps) to 10 s (512 k-points, 2 steps) on 4 vCPUs (Intel Xeon), summing to 35 s.", "r²SCAN+U+rVV10 relaxation, 4 runs (spin-polarised): from 9 s (6 atoms, 256 k-points, 2 steps) to 18 s (12 atoms, 36 k-points, 6 steps) on 16 vCPUs (Intel Xeon), summing to 53 s.", "r²SCAN+U+rVV10 single point with band energies, 2 runs (12 atoms, 128 k-points, spin-polarised): 11 s (bands at 13 k-points) and 22 s (bands at 99 k-points) on 16 vCPUs (Intel Xeon).", "Together these used 38 vCPU-minutes."]}}